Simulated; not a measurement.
{"formula": "Sc2CoNi3", "space_group": "R-3m", "property": "electric field gradients and quadrupole couplings", "method": {"name": "r²SCAN", "program": "our DFT code", "known_error": "In our tests on 74 crystals, none a known magnet or with a U, 83 quadrupole couplings lay typically 10% from the measured ones, but small ones can be far off, and in four salts with nearly degenerate d orbitals Fe's Mössbauer splittings were mostly 1.6 to 3 times too large."}, "notes": ["The gradients are for atoms at rest. Vzz is the tensor's principal value of largest size. A coupling is the size of eQVzz/h, for the isotope's tabulated quadrupole moment Q (Stone, IAEA, INDC(NDS)-0833, 2021).", "The gradient at Ni is less sure than the known error says. In our repeats of gradients over 0.3 × 10²¹ V/m² that passed our other checks, our DFT code's and VASP's sizes differed by over a quarter at 17 of 48 sites of Ni and 12 of 44 of Ir, against 4% of all others.", "The gradients are those of the magnetic state, whose order, uneven filling of the orbitals or slight distortion can give a site a gradient or an asymmetry that the structure's symmetry forbids. Where it makes a site's atoms differ, the largest is given. An NQR line leaves out the hyperfine field of that order, which would split it.", "The remaining notes are on the crystal's structure and ground state.", "r²SCAN puts the magnetic metals Cr, Fe and Co too low in energy beside many of their compounds, so one that has been made can seem unstable, most of all where that element is among its competing phases.", "r²SCAN can give a metal moments that are too large, or that the real one lacks, and can choose the wrong order."], "caution": "Some of these results are doubtful; see the notes after them.", "values": {"sites": {"Sc": {"Vzz_1e21_V_per_m2": 0.5, "asymmetry": 0.0, "Vzz_axis": "along c (towards a neighbouring Sc)", "isotope": "45Sc", "quadrupole_coupling_size_MHz": 2.66, "highest_NQR_line_MHz": 0.571}, "Co": {"Vzz_1e21_V_per_m2": 1.87, "asymmetry": 0.0, "isotope": "59Co", "quadrupole_coupling_size_MHz": 19.0, "highest_NQR_line_MHz": 4.08}, "Ni": {"Vzz_1e21_V_per_m2": -2.95, "asymmetry": 0.77, "isotope": "61Ni", "quadrupole_coupling_size_MHz": 11.6, "highest_NQR_line_MHz": 6.33}}}, "structure": {"cell": {"a": 4.867, "c": 11.837}, "sites": [["Sc", "6c", 0, 0, 0.3747], ["Co", "3a", 0, 0, 0], ["Ni", "9d", 0.5, 0, 0.5]], "relaxed_in": "r²SCAN", "starting_structure": "a calculated one from the Alexandria database"}, "ground_state": {"method": "r²SCAN", "program": "our DFT code", "energy_above_hull_meV_per_atom": 44, "magnetic_order": "ferromagnetic"}, "notes_on_the_results": {"notes": ["At Co and Ni, a coarser mesh of k-points may change the gradient by up to a quarter, or by 0.04 × 10²¹ V/m² where it is small."]}, "run_times": {"this_property": ["Our DFT code, r²SCAN single point with electric field gradients, 2 runs (6 atoms, spin-polarised): 41 s (13×13×13 k-mesh) and 74 s (17×17×17 k-mesh) on 16 vCPUs (AMD EPYC)."]}}